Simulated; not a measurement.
{"material": "amorphous Hf₇₁Zr₁₉Si₁₀ oxynitride with 32% N", "family": "amorphous high-κ oxides", "design": {"base": "Hf", "second": "Si", "second_percent": 10, "third": "Zr", "third_percent": 19, "fourth": null, "fourth_percent": 0, "nitrogen": 32}, "nominal_atomic_percent": {"Hf": 26.06, "N": 20.25, "O": 43.04, "Si": 3.67, "Zr": 6.97}, "method": "One cell of this glass, which learned potentials quenched from the melt and DFT then relaxed. One cell's values scatter about the glass's. Springs kept the hot anions from pairing. So fast a quench leaves more disorder than a real glass has, and the composition may really crystallise or unmix. VASP then calculated the cells in r²SCAN+rVV10 at one k-point, without spin. A cell counts as relaxed if no force is over 0.15 eV/Å. A learned potential proposes how the ions follow a strain or a field, and directions in which it slides are pinned. That can leave one cell's modulus a fifth too high. The moduli are Voigt's averages, an upper bound. Neighbours are counted within 1.32 times the cation's usual distance to its three nearest anions, and their means are over the cations. The mean bond length averages each kind of bond's median. The formation energy is from the elements' crystals and molecules, whose runs had their own cutoff and k-meshes, with no correction. The electrons' responses are plain r²SCAN's. The spectrum is of independent electrons on a finer mesh, with the empty bands raised by HSE06's shift. Tauc's line is fitted where α is 30,000 to 200,000 per cm, and no gap is given where it ends well below the cells' lowest transitions. The index is at 633 nm, from ε∞ in a finite field, with that spectrum's dispersion.", "check_against_measurements": {"summary": "Against measurements on dense films and bulk glasses of oxides and oxynitrides, this method's mean error, and its root-mean-square error in a change, were: density 1% low and 5% (45 cases); Young's modulus 18% low and 21% (29 cases); index 1% high and 3% (34 cases); dielectric constant κ 3% low and 37% (76 cases); Tauc gap 13% low and 23% (31 cases, and 1 with no value). Over amorphous materials of all sorts, they were 1% high and 2% for 50 bond lengths, and 1% high and 13% for 53 coordination numbers. No formation energy or thermal conductivity was compared.", "properties": {"density": {"bar": "met", "least_change_taken_as_resolved": "12%"}, "Young's modulus": {"bar": "missed, with an error in a change of 21% (23% among films), against a bar of 11% and 64% for predicting no change", "least_change_taken_as_resolved": "26%"}, "refractive index": {"bar": "missed, with an error in a change of 4.1% among films, against a bar of 3.5% and 19% for predicting no change", "least_change_taken_as_resolved": "7%"}, "dielectric constant κ": {"bar": "missed, with an error in a change of 37% (45% among films), against a bar of 15% and 90% for predicting no change", "least_change_taken_as_resolved": "57%"}, "Tauc gap": {"bar": "missed, with an error in a change of 23%, against a bar of 9% and 39% for predicting no change", "least_change_taken_as_resolved": "26%"}, "mean bond length": {"bar": "missed, with an error in a change of 2.7% among films, against a bar of 2% and 22% for predicting no change", "least_change_taken_as_resolved": "4%"}, "mean coordination number": {"bar": "missed, with an error in a change of 13% (15% among films), against a bar of 10% and 69% for predicting no change", "least_change_taken_as_resolved": "17%"}}}, "atoms_in_the_cell": {"Hf": 25, "N": 20, "O": 42, "Si": 4, "Zr": 7}, "density_g_per_cm3": 8.547, "youngs_modulus_gpa": 184.162, "mean_coordination": 5.889, "mean_bond_length_angstrom": 2.099, "formation_energy_ev_per_atom": -2.958, "static_dielectric_constant": 26.631, "refractive_index": 2.341, "tauc_gap_ev": 3.739, "bulk_modulus_gpa": 166.674, "shear_modulus_gpa": 69.979, "electronic_dielectric_constant": 5.212, "hse06_gap_between_levels_at_gamma_ev": 3.541, "failures": [], "structure_from_the_learned_potential": {"cubic_cell_side_angstrom": 10.629, "positions_angstrom": {"Hf": [[4.902, 1.326, 1.538], [5.285, 6.409, 3.989], [7.48, 5.448, 6.781], [8.352, 9.854, 1.411], [2.321, 3.696, 9.118], [1.417, 8.5, 8.794], [0.107, 0.94, 0.097], [2.307, 3.834, 2.284], [5.628, 2.301, 7.551], [9.946, 1.637, 2.966], [1.856, 2.965, 5.586], [5.869, 9.015, 6.858], [2.755, 8.358, 5.856], [3.133, 0.668, 8.753], [8.445, 8.062, 4.805], [0.636, 5.828, 7.104], [3.936, 8.826, 1.103], [0.903, 6.725, 3.267], [9.649, 4.763, 4.496], [8.312, 6.744, 1.854], [0.447, 10.491, 6.331], [7.091, 2.876, 3.728], [5.77, 9.78, 3.729], [6.146, 6.849, 9.72], [8.888, 8.352, 9.041]], "N": [[7.171, 9.833, 5.461], [10.565, 6.991, 8.823], [2.352, 4.438, 6.98], [5.143, 0.189, 7.822], [6.576, 2.91, 1.651], [10.509, 7.38, 1.246], [7.714, 8.628, 2.963], [1.9, 5.056, 0.445], [4.123, 0.174, 10.488], [10.597, 10.234, 2.136], [1.009, 4.71, 3.607], [3.859, 10.409, 2.508], [5.592, 1.292, 3.707], [1.56, 1.787, 9.612], [7.84, 7.836, 0.186], [6.671, 7.008, 5.468], [2.325, 9.75, 7.45], [2.925, 2.343, 3.712], [3.797, 5.254, 9.233], [9.513, 6.598, 3.6]], "O": [[4.937, 8.052, 2.85], [6.66, 5.692, 2.574], [8.314, 3.849, 7.878], [6.507, 0.005, 1.242], [0.568, 1.413, 4.547], [7.285, 9.338, 8.312], [5.387, 8.623, 10.328], [9.863, 9.321, 5.306], [9.467, 2.257, 9.724], [5.7, 4.423, 7.166], [3.769, 5.214, 2.77], [7.775, 4.294, 5.083], [6.901, 1.91, 6.024], [4.53, 6.51, 0.714], [0.367, 4.4, 8.724], [10.602, 3.888, 6.086], [3.841, 6.612, 5.374], [5.312, 3.807, 4.191], [2.276, 7.094, 7.506], [4.544, 9.24, 5.296], [8.344, 1.156, 4.134], [10.394, 9.489, 8.022], [2.03, 8.411, 2.24], [6.481, 4.874, 10.377], [4.042, 2.303, 5.995], [1.849, 9.841, 4.82], [5.137, 7.381, 7.922], [1.201, 1.73, 6.995], [9.066, 3.428, 3.079], [3.894, 2.532, 8.563], [1.196, 7.159, 5.195], [8.85, 1.362, 1.282], [9.219, 10.049, 10.226], [2.656, 7.663, 10.294], [3.898, 3.054, 1.07], [1.199, 9.646, 10.586], [8.983, 4.947, 0.661], [7.698, 6.683, 8.398], [9.217, 1.004, 6.68], [6.619, 1.943, 9.404], [9.393, 6.172, 6.211], [0.999, 2.045, 1.799]], "Si": [[0.684, 8.875, 1.361], [3.162, 6.112, 10.493], [7.938, 0.693, 5.674], [4.472, 2.376, 4.424]], "Zr": [[6.085, 10.482, 9.631], [9.897, 2.724, 7.821], [10.616, 5.743, 10.474], [5.301, 4.559, 1.42], [7.802, 3.194, 0.007], [4.037, 5.625, 7.237], [2.028, 0.351, 3.198]]}}, "structure_relaxed_by_dft": {"cubic_cell_side_angstrom": 10.62, "positions_angstrom": {"Hf": [[4.919, 1.331, 1.516], [5.267, 6.364, 3.98], [7.459, 5.46, 6.77], [8.35, 9.825, 1.408], [2.326, 3.686, 9.118], [1.427, 8.505, 8.794], [0.124, 0.943, 0.097], [2.287, 3.805, 2.28], [5.644, 2.328, 7.555], [9.934, 1.642, 2.961], [1.836, 2.985, 5.577], [5.853, 9.025, 6.844], [2.757, 8.352, 5.853], [3.16, 0.671, 8.757], [8.456, 8.039, 4.817], [0.631, 5.844, 7.096], [3.945, 8.79, 1.103], [0.911, 6.708, 3.265], [9.632, 4.748, 4.494], [8.281, 6.741, 1.86], [0.458, 10.502, 6.33], [7.075, 2.872, 3.738], [5.774, 9.767, 3.703], [6.122, 6.845, 9.688], [8.888, 8.359, 9.033]], "N": [[7.163, 9.812, 5.444], [10.561, 6.99, 8.805], [2.33, 4.436, 7.0], [5.161, 0.207, 7.822], [6.554, 2.903, 1.654], [10.482, 7.386, 1.25], [7.718, 8.59, 2.955], [1.896, 5.056, 0.444], [4.158, 0.166, 10.486], [10.619, 10.238, 2.132], [1.017, 4.689, 3.647], [3.846, 10.4, 2.484], [5.563, 1.291, 3.699], [1.601, 1.779, 9.636], [7.839, 7.854, 0.182], [6.657, 6.996, 5.454], [2.346, 9.749, 7.442], [2.904, 2.341, 3.726], [3.825, 5.259, 9.237], [9.516, 6.571, 3.583]], "O": [[4.938, 8.036, 2.851], [6.644, 5.673, 2.559], [8.255, 3.821, 7.873], [6.509, 10.601, 1.274], [0.548, 1.413, 4.554], [7.278, 9.308, 8.287], [5.391, 8.61, 10.312], [9.853, 9.318, 5.321], [9.488, 2.253, 9.709], [5.69, 4.432, 7.151], [3.752, 5.202, 2.749], [7.751, 4.3, 5.077], [6.89, 1.91, 6.002], [4.52, 6.525, 0.727], [0.354, 4.394, 8.731], [10.583, 3.907, 6.101], [3.821, 6.601, 5.356], [5.291, 3.813, 4.203], [2.274, 7.091, 7.501], [4.536, 9.23, 5.276], [8.319, 1.126, 4.1], [10.406, 9.506, 8.026], [2.035, 8.375, 2.245], [6.49, 4.883, 10.365], [4.035, 2.308, 6.008], [1.849, 9.834, 4.825], [5.127, 7.38, 7.894], [1.171, 1.755, 7.006], [9.038, 3.416, 3.078], [3.91, 2.55, 8.561], [1.189, 7.144, 5.198], [8.843, 1.365, 1.271], [9.225, 10.045, 10.217], [2.65, 7.66, 10.289], [3.878, 3.044, 1.06], [1.222, 9.644, 10.577], [8.981, 4.929, 0.668], [7.695, 6.682, 8.393], [9.201, 1.008, 6.657], [6.612, 1.945, 9.422], [9.373, 6.179, 6.194], [0.984, 2.092, 1.791]], "Si": [[0.693, 8.864, 1.358], [3.157, 6.109, 10.491], [7.924, 0.684, 5.654], [4.456, 2.37, 4.431]], "Zr": [[6.118, 10.469, 9.621], [9.866, 2.731, 7.802], [10.605, 5.736, 10.456], [5.287, 4.547, 1.38], [7.827, 3.177, 0.028], [4.021, 5.622, 7.224], [2.034, 0.339, 3.2]]}}, "run_times": ["melt and quench on the learned potential PET-MAD-S 1.6 (with VASP's single points, to correct its pressure), 6 runs (98 to 101 atoms): 6,538 to 8,985 s each on 4 vCPUs (AMD EPYC).", "r²SCAN+rVV10 relaxation in VASP, 6 runs (98 to 101 atoms): 463 to 1,899 s each on 16 vCPUs (AMD EPYC, Intel Xeon).", "r²SCAN response to a field in VASP, 4 runs (98 to 101 atoms): 1,101 to 2,861 s each on 16 vCPUs (AMD EPYC, Intel Xeon).", "r²SCAN+rVV10 force constants in VASP, 4 runs (98 to 101 atoms): 629 to 1,073 s each on 16 vCPUs (AMD EPYC, Intel Xeon).", "r²SCAN+rVV10 elastic constants in VASP, 6 runs (98 to 101 atoms): 884 to 1,282 s each on 16 vCPUs (AMD EPYC, Intel Xeon).", "HSE06 levels in VASP, 4 runs (98 to 101 atoms): 287 to 358 s each on 16 vCPUs (AMD EPYC, Intel Xeon).", "r²SCAN optical spectrum in VASP, 4 runs (98 to 101 atoms): 326 to 849 s each on 16 vCPUs (AMD EPYC)."]}